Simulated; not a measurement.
{"formula": "Y2ScZrP4", "space_group": "P2/m", "property": "plasma frequency and Fermi velocity", "method": {"name": "r²SCAN", "program": "The DFT code and BoltzTraP2 26.3.1", "known_error": "In our tests on 28 metals, its plasma frequencies missed the measured ones by 13% in the median and were mostly too high, most of all in the magnets Fe and FeSn, at 1.7 and 2.6 times the measured."}, "notes": ["BoltzTraP2 interpolated the bands from 882 irreducible k-points. The sums over the Fermi surface are at 300 K, without spin–orbit coupling. The plasma frequency is Drude's, unscreened. All electrons are taken to have one mean free path λ, which isn't calculated. Correlations that make electrons heavier are left out."], "values": {"plasma_frequency_eV": 4.14, "rms_fermi_velocity_1e5_m_per_s": 8.01, "resistivity_times_mean_free_path_1e-16_ohm_m2": 23.2, "lowest_plasma_frequency_eV": 4.08, "highest_plasma_frequency_eV": 4.2, "resistivity_times_mean_free_path_along_best_axis_1e-16_ohm_m2": 22.7, "resistivity_times_mean_free_path_along_worst_axis_1e-16_ohm_m2": 23.9}, "structure": {"cell": {"a": 6.707, "b": 3.871, "c": 6.721, "beta": 109.34}, "sites": [["Y", "1a", 0, 0, 0], ["Y", "1e", 0.5, 0.5, 0], ["Sc", "1f", 0, 0.5, 0.5], ["Zr", "1g", 0.5, 0, 0.5], ["P", "2m", 0.2454, 0, 0.734], ["P", "2n", 0.2556, 0.5, 0.2657]], "relaxed_in": "r²SCAN", "starting_structure": "a calculated one from the Alexandria database"}, "ground_state": {"method": "r²SCAN", "program": "dft", "energy_above_hull_meV_per_atom": 8, "magnetic_order": "none"}, "notes_on_the_results": {"notes": ["The plasma frequency is 4.20 eV along b, 4.12 at 4° from c and 4.08 at 4° from the normal to the bc plane, with a root mean square of 4.14. On their own k-mesh, these sums have 0.21 states per eV and atom at the Fermi level.", "The resistivity times λ is 22.7 × 10⁻¹⁶ Ω m² along b, 23.1 at 13° from [101] and 23.9 at 14° from [10−1], with a harmonic mean of 23.2."]}, "run_times": {"this_property": ["r²SCAN single point with band energies, 5 runs (8 atoms, 250 k-points): from 8 s (bands at 126 k-points) to 15 s (bands at 882 k-points) on 16 vCPUs (AMD EPYC), summing to 52 s.", "BoltzTraP2, band interpolation and Boltzmann transport, 3 runs (8 atoms, 5 bands): from 5 s (360 irreducible k-points) to 7 s (126 irreducible k-points) on 4 vCPUs (AMD EPYC), summing to 18 s.", "Together these used 15 vCPU-minutes."]}}